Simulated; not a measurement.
{"step": "Sc(N(CH3)2)3* → Sc(CH3NCH2)(N(CH3)2)2* + H*", "covered_by": "Sc*, 21 in the cell, or 10.3 a nm²", "face": "Al₃Sc(111)", "about": "Part of a network of reactions for the thermal atomic layer deposition of Al3Sc on itself. The slab was cut from the crystal at rev-vdW-DF2's lattice (a = 4.094 Å), and is 7.3 Å thick, with its lowest 50% of atoms held and Al and Sc outermost. In rev-vdW-DF2 it had the lowest surface energy of 9 endings of 5 low-index faces that aren't polar, each in its smallest cell, at chemical potentials midway between those of the film's equilibria with its two neighbouring solids. In rev-vdW-DF2's tests of this slab with Cl, CO and an adatom, a finer k-mesh than the energies' moved an energy of adsorption by up to 0.03 eV (2.3%), a wider cell (where the site was the same) by 0.04 eV (2.8%), and more held layers by 0.11 eV (7.6%), where the percentages are of those energies' mean size.", "method": "Plane-wave PAW DFT in our DFT code. rev-vdW-DF2 made the structures and vibrations, from starts that learned potentials proposed, and r²SCAN+rVV10, optB88-vdW and RPBE are single points on those structures. optB88-vdW is close kin to rev-vdW-DF2, so their agreement shows little. RPBE has no dispersion, so it binds large fragments too weakly, to the slab and to each other. A star marks what is adsorbed. Energies are electronic, with no zero-point energy unless they say so. PET-MAD ran with D3 dispersion. The slab is Al84Sc28, with its lowest 56 atoms held, in a cell of 2.03 nm² by 27.5 Å, with a dipole correction. Its k-mesh is 2×2 shifted for structures and 2×2 shifted for energies, which are extrapolated from a Gaussian smearing of 0.2 eV. Each energy had a search for lower electronic states. rev-vdW-DF2's also tested for a magnet, and the other methods have spin only where it found one. But r²SCAN+rVV10, which favours magnets, was tried with spin on this layer in any case. In a bond or a structure the slab's atoms are marked (s) and the layer's (l), and z is from the slab's highest atom under the layer alone. Atoms count as bonded within 1.22 times the sum of their covalent radii plus 0.1 Å, and hollows of different stacking aren't told apart. Wavenumbers are with the slab held still, so by the reduced mass the stretch of a bond to one of its atoms is too low, by up to about half where that atom is much the lighter. The layer is held still too, so the stretch of a heavy atom's bond to one of its light atoms can be several times too low. The layer serves as the surface. Its atoms stay near their places in the lowest arrangement found in which all touch the slab, and none of the slab's moves by over about 1.8 Å. Each energy is taken against that layer alone. Whatever the equation names is added to the whole layer. Whether such a layer would form, or last at a process's temperature, isn't tested here. Each reactant and product is at its lowest found, in a cell of its own with the whole layer.", "the_layer_alone_in_rev-vdW-DF2": {"copies_by_their_bonds": {"Sc to 3 Al": 14, "Sc to 1 Sc": 7}, "contacts_of_bonding_length_between_copies": {"Sc–Sc": 63}}, "search": "The learned potential PET-MAD began 18 scans and 40 guesses with the bonds half made, and refined the lowest. DFT tried 3 of its lowest paths, and a lower one may exist. Moves between sites are taken to be faster than the step.", "known_errors": ["Against 15 barriers of small molecules on Ru, Rh, Ir and NiAl, derived from measurements (three are those of functionals that match molecular beams, one of them RPBE), the mean absolute error was 0.41 eV (46% of the mean size) in rev-vdW-DF2, 0.50 (55%) in r²SCAN+rVV10, 0.35 (39%) in optB88-vdW and 0.16 (18%) in RPBE. On average rev-vdW-DF2 put the 7 from the gas 0.56 eV (77%) too low, the 5 splittings on the surface 0.29 eV (31%) too low and the 3 recombinations 0.28 eV (22%) too high. In rev-vdW-DF2, 29 differences between them of over 0.2 eV (0.87 on average) were 58% off, and 86% had the right sign. So rev-vdW-DF2 missed our pass mark (0.2 eV and 25%, with differences under 50% off and 85% right in sign). RPBE met it. Trends between faces are barely tested. No measured case had a halogen, a precursor or a large ligand, or was on Mo or a silicide.", "In all 26 whole reactions that were checked against tabulated enthalpies (of metal halides, carbonyls and RuO₄), all four methods put the way from the gaseous precursor to the film too far uphill, by a mean 1.6 to 1.9 eV a molecule (47% to 57% of the mean size). Their spread doesn't show this error, and how it's shared among the steps is unknown.", "That check is of clean faces. Among spectators only two values were checked, water's binding among O on Ru and CO's barrier to burning among O on Rh (with 0.44 of a layer, against the measured 0.5), and the mean absolute error was 0.18 eV (20% of the mean size) in rev-vdW-DF2, 0.33 (37%) in r²SCAN+rVV10, 0.18 (21%) in optB88-vdW and 0.27 (30%) in RPBE. These are too few for a pass.", "A lower arrangement may exist. A fragment that is no step's reactant has seldom had such a start.", "Of 161 random states and tops on covered faces, a search twice as long from another seed found one lower by over 0.1 eV for 29 (18%), by 1.12 eV at most, and only a higher one for 25. It found one for 1 of the 2 that had none.", "In 14 random cases with no spin in the narrower cells, VASP's r²SCAN+rVV10 gave the saddles' heights over their two ends within 0.008 eV of this program's on average (1.0% of their mean size), and 0.04 eV at worst."], "outcome": "The top is a saddle that was converged on DFT's forces, with a negative curvature along its mode. DFT relaxations from its two sides gave the structures before and after it. Those could stop at 0.05 eV/Å, so either may be a shelf and no true minimum.", "top_above_the_reactants_eV": {"covered": {"rev-vdW-DF2": 0.43, "r²SCAN+rVV10": 0.55, "optB88-vdW": 0.47, "RPBE": 0.74, "range": "0.31 eV, 57% of their mean size (0.12 eV without RPBE)"}, "clean": {"rev-vdW-DF2": 0.75, "r²SCAN+rVV10": 0.79, "optB88-vdW": 0.81, "RPBE": 0.91}}, "top_above_the_free_molecule_eV": {"covered": {"rev-vdW-DF2": -4.12, "r²SCAN+rVV10": -4.43, "optB88-vdW": -4.24, "RPBE": -2.37, "range": "2.06 eV, 54% of their mean size (0.31 eV without RPBE)", "signs": "agree"}, "clean": {"rev-vdW-DF2": -2.01, "r²SCAN+rVV10": -2.15, "optB88-vdW": -2.12, "RPBE": 0.16}}, "rise_of_the_top_from_the_clean_face_eV": {"rev-vdW-DF2": -2.11, "r²SCAN+rVV10": -2.28, "optB88-vdW": -2.12, "RPBE": -2.53, "range": "0.42 eV, 19% of their mean size (0.17 eV without RPBE)", "signs": "agree"}, "rates": {"about": "By transition-state theory, at kT/h over the highest in free energy of the top and the two sides, with no tunnelling, diffusion or count of equivalent paths. Where two fragments meet, a constant is per site, and is to be multiplied by both coverages. The adsorbate's atoms vibrate harmonically on a rigid slab, with imaginary modes and those under 50 cm⁻¹ raised to that, which understates the entropy of what is loosely bound. They leave out the layer's own vibrations and the entropy of its arrangements. The products apart have no energy here, so no rise to them is counted.", "°C": [200, 300, 400], "forward": {"rev-vdW-DF2_zero_point_change_to_the_top_eV": -0.18, "rev-vdW-DF2_prefactor_over_the_top_at_300_°C_per_s": "2.7e+12", "log10_rate_constant_per_s": {"rev-vdW-DF2": [9.8, 10.3, 10.6], "r²SCAN+rVV10": [8.4, 9.1, 9.7], "optB88-vdW": [9.3, 9.9, 10.3], "RPBE": [6.4, 7.5, 8.2], "range": [3.4, 2.8, 2.4], "range_without_RPBE": [1.4, 1.2, 0.9]}}, "from_the_gas": {"about": "Of an ideal gas that is trapped at every collision, and then either leaves or takes this step, on 15 sites a nm².", "collisions_per_site_and_s_at_10_Pa": [6100.0, 5500.0, 5100.0], "log10_chance_per_collision": {"rev-vdW-DF2": [0.0, 0.0, 0.0], "r²SCAN+rVV10": [0.0, 0.0, 0.0], "optB88-vdW": [0.0, 0.0, 0.0], "RPBE": [0.0, 0.0, 0.0], "range": [0.0, 0.0, 0.0], "range_without_RPBE": [0.0, 0.0, 0.0]}}}, "in_rev-vdW-DF2": {"apart": {"Sc(N(CH3)2)3*": "Sc to 4 Sc; N to 1 Sc (×3)"}, "along_the_path": {"before": {"eV_against_the_top_on_the_structures_mesh": -0.41, "parting_C2–H3_Å": 1.12, "bonded": "Sc to 4 Sc; C to 1 Sc (×2); N to 1 Sc (×3)"}, "top": {"eV_against_the_top_on_the_structures_mesh": 0.0, "parting_C2–H3_Å": 1.54, "bonded": "Sc to 4 Sc; C to 1 Sc (×2); H to 2 Sc; N to 1 Sc (×3)"}, "after": {"eV_against_the_top_on_the_structures_mesh": -1.13, "parting_C2–H3_Å": 2.86, "bonded": "Sc to 4 Sc; C to 2 Sc; H to 4 Sc; H to 1 Sc; N to 1 Sc (×3); C to 1 Sc"}}, "at_the_top": {"bonds_to_the_slab_Å": {"Sc1–Sc(l)": [2.97, 3.29, 3.29, 3.32], "C2–Sc(l)": [2.46], "H3–Sc(l)": [2.04, 2.14], "N6–Sc(l)": [2.23], "C7–Sc(l)": [2.82], "N15–Sc(l)": [2.19], "N24–Sc(l)": [2.17]}, "own_bonds_Å": {"Sc1–N6": 2.21, "C2–N6": 1.42, "N6–C7": 1.47, "Sc1–N15": 2.22, "C11–N15": 1.47, "N15–C16": 1.47, "Sc1–N24": 2.23, "C20–N24": 1.47, "N24–C25": 1.47}, "bader_charge_e": -1.44, "bader_charges_e": {"Sc1": 1.32, "C2": 0.17, "N6": -1.22, "C7": 0.29, "C11": 0.28, "N15": -1.22, "C16": 0.27, "C20": 0.28, "N24": -1.22, "C25": 0.29}, "work_function_eV": {"the_layer_alone": 3.72, "with_it": 3.03}, "wavenumbers_cm-1": "1013i 59 63 67 74 76 87 102 103 122 134 138 151 165 174 199 208 219 230 241 249 271 278 288 336 342 413 443 454 484 610 867 870 893 978 1019 1027 1029 1063 1065 1089 1093 1096 1115 1117 1118 1160 1182 1190 1192 1215 1379 1379 1383 1401 1403 1404 1408 1408 1420 1426 1429 1437 1442 1449 1453 1455 2709 2803 2823 2841 2850 2893 2899 2901 2909 2915 2920 2924 2926 2927 2957 2989 3032", "structure_Å": "Sc1 0.00 0.00 5.02; C2 -0.36 -3.09 5.04; H3 -0.67 -3.74 3.68; H4 0.74 -3.02 4.97; H5 -0.65 -4.00 5.60; N6 -1.03 -1.91 5.41; C7 -2.27 -2.18 6.16; H8 -3.04 -2.71 5.55; H9 -2.73 -1.25 6.51; H10 -2.07 -2.84 7.03; C11 -0.24 3.08 6.19; H12 0.58 3.49 5.57; H13 0.21 2.77 7.16; H14 -0.94 3.91 6.40; N15 -0.90 1.97 5.49; C16 -2.10 1.56 6.23; H17 -2.63 0.77 5.67; H18 -1.86 1.20 7.25; H19 -2.83 2.39 6.35; C20 2.44 0.90 6.20; H21 2.18 1.80 5.62; H22 3.51 0.99 6.47; H23 1.88 0.91 7.16; N24 2.17 -0.31 5.42; C25 2.63 -1.50 6.16; H26 3.66 -1.36 6.54; H27 1.98 -1.74 7.02; H28 2.66 -2.38 5.49; Sc(l) -1.09 2.71 3.44; Sc(l) 2.80 -0.47 3.35; Sc(l) -0.08 0.06 2.05; Sc(l) -1.89 -2.14 3.37; Sc(l) 0.91 -3.08 2.40"}}, "doubts": ["Some of these results are doubtful; see the notes after them."], "notes_on_the_results": {"doubts": ["Sc(N(CH3)2)3* has a moment in r²SCAN+rVV10 that differs from rev-vdW-DF2's by over 2 μB, so that energy may include the slab's own magnetism.", "The top has a moment in r²SCAN+rVV10 that differs from rev-vdW-DF2's by over 2 μB, so that energy may include the slab's own magnetism.", "The top had the program's warning on its electronic state: lower energy magnetic state.", "The layer alone has a moment in r²SCAN+rVV10 that differs from rev-vdW-DF2's by over 2 μB, so that energy may include the slab's own magnetism."]}, "run_times": ["a search for a fragment's layers with the learned potential PET-MAD (147 atoms): 5,693 s on 16 vCPUs (Intel Xeon).", "anneals by molecular dynamics, and relaxations with a learned potential, and not DFT (133 atoms): 142 s on one shared H100.", "relaxations with a learned potential, and not DFT (133 atoms): 1 s on one shared H100.", "rev-vdW-DF2 relaxation of a slab in our DFT code, 5 runs (133 atoms): 259 to 1,219 s each on 16 vCPUs (AMD EPYC, Intel Xeon).", "rev-vdW-DF2 single point on a slab in our DFT code, with a search for lower electronic states, 4 runs (133 to 161 atoms): 81 to 927 s each on 16 vCPUs (AMD EPYC, Intel Xeon).", "a search for a fragment's poses with the learned potential PET-MAD (161 atoms): 3,055 s on 16 vCPUs (AMD EPYC).", "a search for a step's saddles with the learned potential PET-MAD (161 atoms): 2,515 s on 16 vCPUs (AMD EPYC).", "rev-vdW-DF2 search for a saddle and its ends in our DFT code, with the learned potential PET-MAD choosing the steps (161 atoms): 6,757 s on 16 vCPUs (Intel Xeon).", "r²SCAN+rVV10 single point on a slab in our DFT code, with a search for lower electronic states, 4 runs (133 to 161 atoms): 381 to 10,285 s each on 16 vCPUs (AMD EPYC, Intel Xeon).", "optB88-vdW single point on a slab in our DFT code, with a search for lower electronic states, 2 runs (133 to 161 atoms): 54 to 100 s each on 16 vCPUs (AMD EPYC).", "RPBE single point on a slab in our DFT code, with a search for lower electronic states, 2 runs (133 to 161 atoms): 62 to 66 s each on 16 vCPUs (AMD EPYC, Intel Xeon).", "rev-vdW-DF2 force constants of an adsorbate by finite differences in our DFT code, 5 runs (161 atoms): 968 to 2,638 s each on 16 vCPUs (AMD EPYC, Intel Xeon)."]}